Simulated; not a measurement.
{"material": "Au(111) on Y-ended YB₂(0001) (aluminium diboride structure)", "family": "metal films on ceramics with which they would react", "design": {"metal": "Au(111)", "substrate": "YB2(0001):Y"}, "interface": "Au(111) on Y-ended YB₂(0001) (aluminium diboride structure)", "metal_structure": "fcc", "model": "A clean film on a clean face, at 0 K. It is strained to a common cell with at least six of its atoms to a layer, and never to a smaller one or a multiple of that, even where the two lattices match, so it usually meets the face at many different sites. The work of adhesion is the work to part them, or twice the metal's surface energy if that is less. The contact angle follows from it by the Young–Dupré equation.", "method": "r²SCAN+rVV10 with PAW at 450 eV, in the DFT code. The learned potential PET-MAD searched for the face's reconstruction and the film's placing, and DFT relaxed the lowest that it found, with the ceramic's lower half held and the film's outer layers rigid. There is no dipole correction. Each material's crystal and surface energy, and an insulator's band edges, were calculated once beforehand, and aren't among this design's timed runs.", "check_against_measurements": {"summary": "This method failed its check. On 45 pairs that would react, changes in the work of adhesion were 1.3 J/m² from those of liquid drops, mostly read at second hand, where 0.45 was allowed and predicting none gives 0.94. Under half of the large changes had the right sign. The drops' works were divided by 0.78, for temperature. A real drop lies on the products of its reaction, while this film lies on the unreacted crystal. The angle was not scored, and the height and any barrier are unchecked.", "properties": {}}, "warnings": ["This face's ending names its highest atoms, or an ionic crystal's highest cation, which needn't make up its whole outer plane."], "work_of_adhesion_J_per_m2": 2.45, "work_to_part_J_per_m2": 3.34, "work_to_part_before_sides_relax_J_per_m2": 3.5, "work_to_part_by_PET_MAD_J_per_m2": 2.63, "given_back_as_sides_relax_J_per_m2": {"film": 0.14, "ceramic": 0.01}, "contact_angle_degrees": 0, "metal_surface_energy_J_per_m2": 1.22, "ceramic_surface_energy_mean_of_both_faces_J_per_m2": 3.16, "first_layer_above_highest_ceramic_atom_angstrom": 2.53, "first_layer_to_nearest_ceramic_atom": {"Au–B": {"least_angstrom": 4.31, "mean_angstrom": 4.52, "film_atoms": 9, "film_atoms_near_the_least": 8, "near_means_within_angstrom": 0.35}, "Au–Y": {"least_angstrom": 2.87, "mean_angstrom": 2.93, "film_atoms": 9, "film_atoms_near_the_least": 9, "near_means_within_angstrom": 0.35}}, "in_the_top_angstrom_of_a_cell_of_the_bare_face": "1 Y", "area_angstrom2": 65.8, "film_principal_strains": [0.0021, 0.0021], "angle_as_laid_between_film_shortest_in_plane_bond_and_face_shortest_repeat_degrees": 19.1, "k_mesh": [4, 4, 1], "crystals": ["YB₂ is indexed in P6/mmm, with a = 3.294 Å, c = 3.857 Å, as DFT relaxed it. It started from the Crystallography Open Database's entry 1510853, which PET-MAD relaxed first."], "structure_relaxed_by_PET_MAD": {"cell_angstrom": [[1.647, -8.559, 0.0], [8.236, -2.853, 0.0], [0.0, 0.0, 30.373]], "elements": ["B", "B", "B", "B", "B", "B", "B", "B", "B", "B", "B", "B", "B", "B", "Y", "Y", "Y", "Y", "Y", "Y", "Y", "B", "B", "B", "B", "B", "B", "B", "B", "B", "B", "B", "B", "B", "B", "Y", "Y", "Y", "Y", "Y", "Y", "Y", "B", "B", "B", "B", "B", "B", "B", "B", "B", "B", "B", "B", "B", "B", "Y", "Y", "Y", "Y", "Y", "Y", "Y", "Au", "Au", "Au", "Au", "Au", "Au", "Au", "Au", "Au", "Au", "Au", "Au", "Au", "Au", "Au", "Au", "Au", "Au", "Au", "Au", "Au", "Au", "Au", "Au", "Au", "Au", "Au", "Au", "Au", "Au", "Au", "Au", "Au", "Au", "Au", "Au"], "positions_angstrom": [[4.939, -6.657, 5.5], [1.645, -6.657, 5.5], [3.292, -3.804, 5.5], [8.234, -6.657, 5.5], [1.645, -0.951, 5.5], [6.587, -3.804, 5.5], [6.587, -9.51, 5.5], [6.592, -7.608, 5.5], [3.297, -7.608, 5.5], [4.944, -4.755, 5.5], [1.65, -4.755, 5.5], [3.297, -1.902, 5.5], [8.239, -4.755, 5.5], [8.239, -10.461, 5.5], [8.236, -8.559, 7.255], [4.942, -8.559, 7.255], [6.589, -5.706, 7.255], [3.295, -5.706, 7.255], [4.942, -2.853, 7.255], [1.647, -2.853, 7.255], [1.647, -8.559, 7.255], [4.942, -6.657, 9.24], [1.647, -6.657, 9.24], [3.294, -3.804, 9.24], [8.236, -6.657, 9.24], [1.647, -0.951, 9.24], [6.589, -3.804, 9.24], [6.589, -9.51, 9.24], [6.589, -7.608, 9.24], [3.294, -7.608, 9.24], [4.942, -4.755, 9.24], [1.647, -4.755, 9.24], [3.294, -1.902, 9.24], [8.236, -4.755, 9.24], [8.236, -10.461, 9.24], [8.233, -8.559, 11.155], [4.94, -8.56, 11.155], [6.588, -5.702, 11.154], [3.296, -5.704, 11.154], [4.941, -2.851, 11.161], [1.649, -2.853, 11.154], [-0.003, 0.003, 11.155], [4.948, -6.653, 13.099], [1.64, -6.649, 13.101], [3.305, -3.806, 13.12], [8.235, -6.654, 13.092], [1.645, -0.956, 13.1], [6.59, -3.79, 13.121], [6.579, -9.514, 13.122], [6.581, -7.609, 13.1], [3.295, -7.607, 13.095], [4.952, -4.748, 13.12], [1.653, -4.76, 13.099], [3.298, -1.912, 13.122], [8.24, -4.746, 13.099], [8.229, -10.455, 13.122], [8.219, -8.521, 14.974], [4.905, -8.552, 14.976], [6.625, -5.704, 14.971], [3.31, -5.733, 14.972], [4.947, -2.855, 15.027], [1.63, -2.881, 14.97], [8.26, -2.821, 14.978], [5.24, -5.647, 17.499], [2.621, -4.522, 17.502], [8.22, -6.622, 17.44], [4.901, -2.804, 17.927], [2.281, -1.676, 17.508], [7.522, -3.964, 17.515], [6.252, -8.534, 17.52], [3.284, -7.571, 17.444], [8.872, -9.693, 17.516], [6.561, -6.926, 19.991], [3.784, -5.995, 20.036], [9.301, -7.901, 19.988], [6.029, -4.136, 20.128], [3.207, -3.131, 20.134], [8.767, -5.042, 19.99], [7.149, -9.747, 20.136], [4.382, -8.81, 20.04], [9.882, -10.776, 20.044], [7.655, -8.208, 22.506], [4.91, -7.257, 22.506], [2.165, -6.306, 22.506], [7.106, -5.355, 22.506], [4.361, -4.404, 22.506], [1.616, -3.453, 22.506], [6.557, -2.502, 22.506], [3.812, -1.551, 22.506], [1.066, -0.6, 22.506], [5.459, -5.672, 24.873], [2.714, -4.721, 24.873], [8.204, -6.623, 24.873], [4.91, -2.819, 24.873], [2.165, -1.868, 24.873], [7.655, -3.77, 24.873], [6.008, -8.525, 24.873], [3.263, -7.574, 24.873], [8.754, -9.476, 24.873]]}, "structure_relaxed_by_DFT": {"cell_angstrom": [[1.647, -8.559, 0.0], [8.236, -2.853, 0.0], [0.0, 0.0, 30.373]], "elements": ["B", "B", "B", "B", "B", "B", "B", "B", "B", "B", "B", "B", "B", "B", "Y", "Y", "Y", "Y", "Y", "Y", "Y", "B", "B", "B", "B", "B", "B", "B", "B", "B", "B", "B", "B", "B", "B", "Y", "Y", "Y", "Y", "Y", "Y", "Y", "B", "B", "B", "B", "B", "B", "B", "B", "B", "B", "B", "B", "B", "B", "Y", "Y", "Y", "Y", "Y", "Y", "Y", "Au", "Au", "Au", "Au", "Au", "Au", "Au", "Au", "Au", "Au", "Au", "Au", "Au", "Au", "Au", "Au", "Au", "Au", "Au", "Au", "Au", "Au", "Au", "Au", "Au", "Au", "Au", "Au", "Au", "Au", "Au", "Au", "Au", "Au", "Au", "Au"], "positions_angstrom": [[4.939, -6.657, 5.5], [1.645, -6.657, 5.5], [3.292, -3.804, 5.5], [8.234, -6.657, 5.5], [1.645, -0.951, 5.5], [6.587, -3.804, 5.5], [6.587, -9.51, 5.5], [6.592, -7.608, 5.5], [3.297, -7.608, 5.5], [4.944, -4.755, 5.5], [1.65, -4.755, 5.5], [3.297, -1.902, 5.5], [8.239, -4.755, 5.5], [8.239, -10.461, 5.5], [8.236, -8.559, 7.255], [4.942, -8.559, 7.255], [6.589, -5.706, 7.255], [3.295, -5.706, 7.255], [4.942, -2.853, 7.255], [1.647, -2.853, 7.255], [1.647, -8.559, 7.255], [4.942, -6.657, 9.24], [1.647, -6.657, 9.24], [3.294, -3.804, 9.24], [8.236, -6.657, 9.24], [1.647, -0.951, 9.24], [6.589, -3.804, 9.24], [6.589, -9.51, 9.24], [6.589, -7.608, 9.24], [3.294, -7.608, 9.24], [4.942, -4.755, 9.24], [1.647, -4.755, 9.24], [3.294, -1.902, 9.24], [8.236, -4.755, 9.24], [8.236, -10.461, 9.24], [8.236, -8.561, 11.153], [4.942, -8.561, 11.153], [6.589, -5.706, 11.153], [3.296, -5.706, 11.153], [4.942, -2.854, 11.157], [1.648, -2.854, 11.153], [-0.0, -0.0, 11.153], [4.948, -6.656, 13.111], [1.643, -6.655, 13.111], [3.302, -3.807, 13.12], [8.236, -6.658, 13.096], [1.647, -0.958, 13.11], [6.589, -3.799, 13.12], [6.585, -9.517, 13.121], [6.583, -7.612, 13.11], [3.295, -7.61, 13.097], [4.947, -4.752, 13.12], [1.652, -4.761, 13.11], [3.298, -1.91, 13.12], [8.238, -4.75, 13.111], [8.232, -10.462, 13.121], [8.226, -8.534, 14.947], [4.915, -8.555, 14.95], [6.618, -5.711, 14.949], [3.302, -5.734, 14.949], [4.944, -2.858, 14.988], [1.629, -2.877, 14.946], [8.261, -2.834, 14.951], [5.263, -5.662, 17.503], [2.638, -4.536, 17.492], [8.226, -6.647, 17.408], [4.924, -2.822, 17.858], [2.283, -1.699, 17.501], [7.551, -3.974, 17.501], [6.254, -8.559, 17.503], [3.302, -7.585, 17.425], [8.889, -9.696, 17.5], [6.556, -6.927, 19.931], [3.776, -5.992, 19.981], [9.298, -7.9, 19.93], [6.029, -4.135, 20.064], [3.212, -3.124, 20.056], [8.766, -5.046, 19.935], [7.145, -9.749, 20.062], [4.38, -8.805, 19.982], [9.883, -10.779, 19.985], [7.648, -8.201, 22.356], [4.902, -7.25, 22.356], [2.157, -6.299, 22.356], [7.099, -5.348, 22.356], [4.353, -4.397, 22.356], [1.608, -3.446, 22.356], [6.55, -2.495, 22.356], [3.804, -1.544, 22.356], [1.059, -0.593, 22.356], [5.451, -5.665, 24.724], [2.706, -4.714, 24.724], [8.197, -6.616, 24.724], [4.902, -2.812, 24.724], [2.157, -1.861, 24.724], [7.648, -3.763, 24.724], [6.0, -8.518, 24.724], [3.255, -7.567, 24.724], [8.746, -9.469, 24.724]]}, "work_of_adhesion_is_capped": "The calculated work to part is larger than the metal's own work of cohesion, so the work of adhesion is the latter. The work to part is the interface's, and a margin of under about 0.1 J/m² doesn't settle which would break first.", "notes_on_the_results": {"warnings": ["By PET-MAD's energies of known phases, these two would react, by 0.27 eV an atom. This is their contact before any new phase has grown."]}, "run_times": ["search of a film's placings with PET-MAD (99 atoms): 37 s on 16 vCPUs (AMD EPYC).", "r²SCAN+rVV10 relaxation of a slab, 5 runs (36 to 99 atoms): 37 to 350 s each on 16 vCPUs (Intel Xeon)."]}